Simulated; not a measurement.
{"formula": "BiIn3Te6", "space_group": "P2_1/m", "property": "point defect", "of": {"defect": "Te on In's site", "site": ["In", "2e", 0.8454, 0.25, 0.3108]}, "method": {"name": "r²SCAN+rVV10 supercell at one k-point, searched from several starting structures in PBEsol, corrected for its size, and set against HSE06's band edges", "program": "VASP 6.6.1, with our DFT code for the band edges and the permittivity, and pydefect 0.10.1 for the correction", "known_error": "This sort of defect wasn't checked systematically, but donors' levels deeper than 0.1 eV were 0.4 eV from measured ones on average, and anion vacancies' 0.6 eV; formation energies were 0.5 eV off for Schottky and Frenkel pairs, nearly all in halides, and a like calculation of neutral oxygen vacancies was 0.8 eV off; those tests had no host whose gap r²SCAN closes."}, "notes": ["The remaining notes are on the crystal's structure and ground state.", "Without spin–orbit coupling, the gap in r²SCAN+rVV10 of a compound of Pb, Bi or Po can be far wider than the real one, as it is in PbTe and Bi₂Te₃."], "caution": "Some of these results are doubtful; see the notes after them.", "structure": {"cell": {"a": 12.458, "b": 4.265, "c": 13.889, "beta": 116.92}, "sites": [["Bi", "2e", 0.2268, 0.25, 0.2398], ["In", "2e", 0.2086, 0.25, 0.9373], ["In", "2e", 0.4576, 0.25, 0.6641], ["In", "2e", 0.8454, 0.25, 0.3108], ["Te", "2e", 0.0066, 0.25, 0.7225], ["Te", "2e", 0.2067, 0.25, 0.5665], ["Te", "2e", 0.4352, 0.25, 0.1875], ["Te", "2e", 0.6366, 0.25, 0.5903], ["Te", "2e", 0.6503, 0.25, 0.1016], ["Te", "2e", 0.8723, 0.25, 0.961]], "relaxed_in": "r²SCAN+rVV10", "starting_structure": "a calculated one from the Alexandria database"}, "values": {"stable_charges": null, "transition_levels": null, "formation_energy_with_fermi_level_at_valence_band_top_eV": null, "formation_energy_with_fermi_level_in_mid_gap_eV": null}, "ground_state": {"method": "r²SCAN+rVV10", "program": "our DFT code", "energy_above_hull_meV_per_atom": 69, "magnetic_order": "none"}, "notes_on_the_results": {"notes": ["Charges from +3 to +1 were calculated, in a supercell of 60 atoms whose images lie 12.5 Å apart. There, at one mean-value k-point, away from Γ, VASP relaxed twelve defect structures with PBEsol, and then, with r²SCAN+rVV10, the best at each charge that the defect held. A relaxation stops, often at its first step in the second functional, once it is predicted to gain under 4 meV more in the first or 8 meV in the second, and that gain is counted. One that runs out of steps may have up to 50 meV left. The size correction (after Kumagai and Oba) uses a static permittivity of 19 to 107 by axis, from our DFT code's perturbation theory with r²SCAN. That functional gives this crystal a direct gap of only 0.51 eV, so the permittivity is a rough one, from a coarse k-mesh that avoids the points of high symmetry. Of three sites it is on the one that is lowest at a charge of +3, by 0.11 and 0.24 eV in PBEsol. Its other charges were started only there, and on another site its levels may differ.", "The band edges are HSE06's, by our DFT code, 0.2 eV apart. Aligned by the mean electrostatic potential, HSE06's valence-band top lies 0.12 eV below r²SCAN+rVV10's, and its conduction-band bottom 0.07 eV above r²SCAN+rVV10's, whose gap is 0.05 eV with the supercell's settings. Spin–orbit coupling is left out, and may narrow that gap by up to about 1 eV. Unless it is said below, a deep level stays put while those edges move, so its depth changes by that edge's shift.", "The defect's levels aren't settled, since at every charge that was calculated some of the charge was in a band, and not on the defect.", "These further numbers aren't settled. A state at a charge of +1 isn't counted, since some of the charge is in a band. If it is counted, then by r²SCAN+rVV10's own states, at +2 and +1, the charge is +1 throughout the gap. A carrier in a wide orbital is counted from its band edge there, and moves with it from r²SCAN to HSE06. The energy of so spread a hole depends on the cell. At its one k-point, the perfect crystal's highest filled level lies 0.09 eV below the valence-band top. The formation energy in mid-gap is then 0.66 eV, under the conditions of growth that favour the defect most.", "The remaining notes are on the crystal's structure and ground state.", "Spin–orbit coupling takes the ground state's density of states at the Fermi level from 0.00 to 0.02 per eV per atom."]}, "run_times": {"this_property": ["Our DFT code, r²SCAN single point (20 atoms, 18 k-points): 22 s on 4 vCPUs (AMD EPYC).", "Our DFT code, r²SCAN single point (20 atoms, 70 k-points): 16 s on 16 vCPUs (AMD EPYC).", "Our DFT code, r²SCAN single point with band energies, 4 runs (20 atoms, 40 k-points): from 16 s (bands at 15 k-points) to 37 s (bands at 83 k-points) on 16 vCPUs (AMD EPYC), summing to 91 s.", "Our DFT code, HSE06 single point with band energies, 5 runs (20 atoms, 18 k-points): from 5.8 min (bands at 10 k-points) to 11 min (bands at 6 k-points) on 32 vCPUs, summing to 41 min.", "Our DFT code, r²SCAN single point with band energies (20 atoms, 48 k-points, bands at 4 k-points): 16 s on 16 vCPUs (AMD EPYC).", "Our DFT code, r²SCAN DFPT permittivity and Born charges with their ground state (20 atoms, 15 k-points): 6.9 min on 16 vCPUs (AMD EPYC).", "Our DFT code, r²SCAN DFPT Γ-point phonons with their ground state (20 atoms, 15 k-points): 40 min on 16 vCPUs (AMD EPYC).", "pydefect, finite-size charge corrections, 14 runs: 3 to 4 s each on 4 vCPUs (AMD EPYC), summing to 46 s.", "Its runs, timed or not, include those on the perfect crystal, and any on an element, but not those behind its hull of competing phases."]}}